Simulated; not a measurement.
{"formula": "Gd(NO3)(OH)2", "space_group": "P2_1", "property": "relaxed structure and ground state", "method": {"name": "PBE", "program": "dft", "in_general": "The crystal is relaxed with density functional theory in a plane-wave PAW code, using PBE, a GGA functional, with spin. DFT starts from a learned potential's guess (PET-MAD or PET-OMat) where that lies near the starting structure, and from the starting structure too where the guess goes far. A few collinear magnetic orders are tried wherever a moment survives, and the relaxation keeps the starting symmetry unless such an order lowers it. All this is at 0 K, for perfectly ordered crystals, without zero-point energy, spin–orbit coupling, a Hubbard U or long-range dispersion forces."}, "structure": {"cell": {"a": 6.48, "b": 3.758, "c": 7.92, "beta": 95.54}, "sites": [["Gd", "2a", 0.2397, 0, 0.4136], ["N", "2a", 0.277, 0.3501, 0.0803], ["H", "2a", 0.0802, 1.0065, 0.7505], ["H", "2a", 0.3392, 0.4826, 0.6906], ["O", "2a", 0.0137, 0.0104, 0.6347], ["O", "2a", 0.1526, 0.0956, 0.0998], ["O", "2a", 0.3065, 0.4679, 0.9406], ["O", "2a", 0.3734, 0.4777, 0.2177], ["O", "2a", 0.3781, 0.4916, 0.5749]], "relaxed_in": "PBE", "starting_structure": "a measured one from the Crystallography Open Database", "before_relaxation": {"space_group": "P2_1", "cell": {"a": 6.355, "b": 3.723, "c": 7.749, "beta": 96.92}, "sites": [["Gd", "2a", 0.2369, 0, 0.4086], ["N", "2a", 0.2769, 0.3697, 0.0728], ["H", "2a", 0.0838, 0.9987, 0.7533], ["H", "2a", 0.3261, 0.4976, 0.6797], ["O", "2a", 0.02, 0.0097, 0.6403], ["O", "2a", 0.1529, 0.1111, 0.0842], ["O", "2a", 0.3104, 0.5017, 0.9319], ["O", "2a", 0.371, 0.4787, 0.2138], ["O", "2a", 0.3785, 0.5037, 0.5749]]}}, "values": {"volume_Å3_per_atom": 10.66, "density_g_per_cm3": 4.38, "formation_energy_eV_per_atom": -1.488, "band_gap_eV": 3.29, "least_direct_gap_eV": 3.29, "magnetic_order": "antiferromagnetic", "net_spin_moment_μB_per_formula_unit": 0.0, "largest_atomic_spin_moment_μB": 6.84}, "measured": ["Measured at an unlisted temperature: a = 6.355 Å, b = 3.723 Å, c = 7.749 Å and β = 96.92° (Song et al., Chemistry of Materials, 2017; COD 4002700). The relaxed volume is 5.5% larger. In the measured cell, the relaxed fractional coordinates put every atom within 0.13 Å of its measured place."], "notes_on_the_results": {"notes": ["Relaxed Gd(NO₃)(OH)₂: space group P2_1, 18 atoms in the primitive cell, 10.66 Å³ per atom, 4.38 g/cm³", "Neighbours: Gd has 9 O at 2.37 to 2.70 Å. N has 3 O (1 at 1.22, 1 at 1.27 and 1 at 1.29 Å). H1 has 1 O at 0.97 Å, and faces 1 O at 2.65 Å (O–H···O 134°). H2 has 1 O at 0.97 Å, and faces 1 O at 2.01 Å (O–H···O 171°). O1 and O5 have 1 H at 0.97 Å and 3 Gd at 2.37 to 2.53 Å. O2 has 1 N at 1.27 Å and 1 Gd at 2.52 Å. O3 has 1 N at 1.22 Å. O4 has 1 N at 1.29 Å and 2 Gd at 2.58 and 2.70 Å. The shortest Gd–N distance is 2.98 Å and Gd–Gd 3.76 Å.", "The strongest bonds, judged by their lengths, form layers, and the shortest contact between those is H–O at 2.01 Å. Between atoms other than H it is O–O at 2.98 Å.", "DFT ends in this structure both from the starting structure and from a learned potential's guess.", "Formation energy: −1.488 eV per atom, from hcp Gd (space group P6_3/mmc, antiferromagnetic in PBE, unlike the real metal), N₂ molecules, H₂ molecules and O₂ molecules.", "Magnetism: antiferromagnetic, with no net moment. Spins are opposed in all of the Gd–Gd pairs at 3.76 Å and in half at 3.99 Å. The spins form alternating (012) layers, 2.7 Å apart. The moments within atomic spheres, whose radii are about 0.4 of each atom's shortest bond and so grow with it, are Gd ±6.84 μB.", "This is the lowest state found from ten collinear starts. On the structure relaxed from parallel spins, rougher runs with fewer k-points give the states these energies in meV per Gd, by the share of Gd–Gd pairs that are opposed: this order (all at 3.76 Å, half at 3.99 Å, none at 6.48 Å and half at 7.22 Å), −1.3; all at 3.76 Å, half at 3.99 Å, all at 6.48 Å and half at 7.22 Å, −1.3; none at 3.76 Å, all at 3.99 Å, none at 6.48 Å and all at 7.22 Å, −0.8; none at 3.76 Å, all at 3.99 Å, none at 6.48 Å and none at 7.22 Å, −0.8; parallel, 0. With the full k-points, and relaxed only where that promised a gain, this state lies 1.3 meV per Gd below parallel spins. Relaxing this order promised next to no gain, so its structure is the one to which the parallel start relaxed. The list leaves out further states, from −0.5 up.", "Band gap (PBE): 3.29 eV, direct. That is in the zone of the magnetic cell, which is twice as large as the crystal's primitive cell and folds its bands."]}, "run_times": {"this_calculation": ["PBE single point, 15 runs (spin-polarised): from 8 s (18 atoms, 36 k-points, light settings) to 19 s (36 atoms, 16 k-points, light settings) on 4 vCPUs (AMD EPYC), summing to 3.2 min.", "PBE relaxation, 5 runs (spin-polarised): from 14 s (18 atoms, 36 k-points, 9 steps) to 62 s (36 atoms, 108 k-points, 2 steps) on 16 vCPUs, summing to 2.2 min.", "PBE single point with band energies, 2 runs (36 atoms, 108 k-points, spin-polarised): 61 s (bands at 105 k-points) and 74 s (bands at 38 k-points) on 16 vCPUs.", "Together these used 84 vCPU-minutes."]}}